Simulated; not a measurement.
{"formula": "Ni4CuAl2", "space_group": "P2_1/m", "property": "electric field gradients and quadrupole couplings", "method": {"name": "r²SCAN", "program": "our DFT code", "known_error": "In our tests on 74 crystals, 83 quadrupole couplings of various elements lay typically 10% from the measured ones, and within 25% four times in five, though small ones can be far off."}, "notes": ["The gradients are for atoms at rest. Vzz is the tensor's principal value of largest size. A coupling is the size of eQVzz/h, for the isotope's tabulated quadrupole moment Q (Stone, IAEA, INDC(NDS)-0833, 2021). A site's number counts its element's sites in the structure's order.", "The gradient at Ni1, Ni2, Ni3 and Ni4 is less sure than the known error says. In our repeats of gradients over 0.3 × 10²¹ V/m² that passed our other checks, our DFT code's and VASP's sizes differed by over a quarter at 17 of 48 sites of Ni and 12 of 44 of Ir, against 4% of all others."], "caution": "Some of these results are doubtful; see the notes after them.", "values": {"sites": {"Ni1": {"Vzz_1e21_V_per_m2": -1.95, "asymmetry": 0.68, "isotope": "61Ni", "quadrupole_coupling_size_MHz": 7.64, "highest_NQR_line_MHz": 4.1}, "Ni2": {"Vzz_1e21_V_per_m2": -1.69, "asymmetry": 0.62, "isotope": "61Ni", "quadrupole_coupling_size_MHz": 6.63, "highest_NQR_line_MHz": 3.53}, "Ni3": {"Vzz_1e21_V_per_m2": -1.1, "asymmetry": 0.03, "isotope": "61Ni", "quadrupole_coupling_size_MHz": 4.3, "highest_NQR_line_MHz": 2.15}, "Ni4": {"Vzz_1e21_V_per_m2": -1.22, "asymmetry": 0.17, "isotope": "61Ni", "quadrupole_coupling_size_MHz": 4.79, "highest_NQR_line_MHz": 2.41}, "Cu": {"Vzz_1e21_V_per_m2": -0.91, "asymmetry": 0.83, "Vzz_axis": "towards a neighbouring Ni", "isotope": "63Cu", "quadrupole_coupling_size_MHz": 4.82, "highest_NQR_line_MHz": 2.67}, "Al1": {"Vzz_1e21_V_per_m2": -0.58, "asymmetry": 0.71, "isotope": "27Al", "quadrupole_coupling_size_MHz": 2.07, "highest_NQR_line_MHz": 0.573}, "Al2": {"Vzz_1e21_V_per_m2": 0.55, "asymmetry": 0.59, "isotope": "27Al", "quadrupole_coupling_size_MHz": 1.96, "highest_NQR_line_MHz": 0.554}}}, "structure": {"cell": {"a": 4.4, "b": 4.087, "c": 9.055, "beta": 103.72}, "sites": [["Ni", "2e", 0.1029, 0.25, 0.3593], ["Ni", "2e", 0.3804, 0.25, 0.9297], ["Ni", "2e", 0.6647, 0.25, 0.5051], ["Ni", "2e", 0.8111, 0.25, 0.7879], ["Cu", "2e", 0.5171, 0.25, 0.2166], ["Al", "2e", 0.2327, 0.25, 0.6414], ["Al", "2e", 0.9418, 0.25, 0.0794]], "relaxed_in": "r²SCAN", "starting_structure": "a calculated one from the Alexandria database"}, "ground_state": {"method": "r²SCAN", "program": "our DFT code", "energy_above_hull_meV_per_atom": 72, "magnetic_order": "none"}, "notes_on_the_results": {"notes": ["By Löwdin's projections, Cu's d orbitals hold 9.72 electrons, and dxy + dx²−y² − (dxz + dyz)/2 − dz² is −0.01, with z along the axis of Vzz. These counts move charge from anions to cations, so they compare only between sites with like neighbours, and to about 0.03 electron. A positive imbalance makes Vzz more positive, but uneven p orbitals, which aren't counted, often outweigh it.", "At Ni1, Ni2, Ni3, Ni4, Al1 and Al2, a coarser mesh of k-points may change the gradient by up to a quarter, or by 0.04 × 10²¹ V/m² where it is small.", "Where the asymmetry is near 1, Vzz's sign and axis say little."]}, "run_times": {"this_property": ["Our DFT code, r²SCAN single point with electric field gradients, 2 runs (14 atoms): 43 s (528 k-points) and 52 s (1,152 k-points) on 16 vCPUs (Intel Xeon).", "Our DFT code, r²SCAN single point (14 atoms, 528 k-points): 46 s on 16 vCPUs (Intel Xeon).", "Together these used 38 vCPU-minutes."]}}